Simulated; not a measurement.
{"formula": "TlAuBr3", "space_group": "Cmc2_1", "property": "optical response and colour of a metal", "method": {"name": "r²SCAN+rVV10", "program": "dft", "known_error": "In our tests on 21 metals, its reflectance near 633 nm missed the measured one by 4 percentage points in the median, but by 19 to 28 in copper, TiN and AuAl₂, and in an earlier test by 38 in VN."}, "notes": ["The spectrum is that of independent particles, without local fields or spin–orbit coupling. The free electrons' damping isn't calculated, but taken as 0.1 eV. The transitions between bands are smeared by 0.1 eV, and their lifetimes, which would smooth peaks and dips, are left out.", "A reflectance is a flat surface's at normal incidence, and the colour is that of its mirror reflection in daylight. They and ε are means over polarisations. The film is free-standing and has that mean ε, and the sunlight is AM1.5G. The sphere is far smaller than the wavelength, and a value for a range is a mean over photon energy. The dip is the lowest clear local minimum from 390 to 750 nm, and its place is only rough.", "The lowest plasmon is taken as the first energy at which ε₁ rises through zero with an ε₂ under 2, or under 5 if that zero is sharp. The strongest peak of energy loss can lie far higher. Over 8 eV ε₁ often grazes zero, so the plasmon can be many eV wide, and another zero could have counted. Its energy hasn't been tested against measurement."], "caution": "Some of these results are doubtful; see the notes after them.", "structure": {"cell": {"a": 5.257, "b": 16.751, "c": 7.148}, "sites": [["Tl", "4a", 0, 0.1136, 0], ["Au", "4a", 0, 0.376, -0.014], ["Br", "4a", 0, 0.1099, 0.4741], ["Br", "4a", 0, 0.2841, 0.7198], ["Br", "4a", 0, 0.4607, 0.2653]], "relaxed_in": "r²SCAN+rVV10", "starting_structure": "a calculated one from the Alexandria database"}, "values": {"unscreened_plasma_energy_of_free_electrons_eV": 2.88, "least_unscreened_plasma_energy_over_polarisations_eV": 0.17, "polarisation_of_plasmon_and_onset": "along a", "lowest_plasmon_eV": 17.24, "interband_onset_eV": 1.78, "reflectance_percent": {"450 nm": 16, "550 nm": 20, "633 nm": 21, "650 nm": 22}, "permittivity_at_633_nm": {"ε1": 4.7, "ε2": 1.9}, "dip_in_reflectance": {"wavelength_nm": 430, "reflectance_percent": 13}, "interband_ε2": {"0.5 eV": 0.03, "0.75 eV": 0.0, "1 eV": 0.01, "1.25 eV": 0.2, "1.5 eV": 0.45, "2 eV": 2.0, "3 eV": 1.5, "5 eV": 5.8}, "colour_CIELAB": {"L*": 51, "a*": 1, "b*": 8, "C*": 8}, "sunlight_absorbed_by_an_opaque_piece_percent": 69, "daylight_through_a_10_nm_film_percent": 76, "width_of_hyperbolic_range_eV": 1.47, "absorption_of_a_small_sphere_in_water_um2_per_um3": {"400 to 700 nm": 12, "700 to 1350 nm": 12}, "mean_interband_ε2_from_800_to_2500_nm": 0.12}, "ground_state": {"method": "r²SCAN+rVV10", "program": "dft", "energy_above_hull_meV_per_atom": 28, "magnetic_order": "none"}, "notes_on_the_results": {"notes": ["The free electrons' plasma energy is 2.88 eV (5.0 along a, 0.2 along b and 0.3 along c). The plasmon is given for light polarised along a, where the crystal conducts best. That polarisation's ε₁ first rises through zero at 1.95 eV, but with an ε₂ of 2.0 that is too damped to count as a plasmon. With such a loss a zero counts only if its width is under a fifth of its energy, and this one's width is 0.76 eV. The lowest zero that is sharp, or has little loss, is the plasmon at 17.24 eV.", "Up to 8 eV, the mean ε₂ of the transitions between bands has local peaks of 2.5 at 2.4 eV, 2.4 at 3.3 eV and 7.6 at 6.0 eV. For light polarised along a, the ε₂ of the transitions between bands first reaches 1 at 1.78 eV. A clear window, in which it stays under 1 just above the plasmon, is looked for only where the plasmon lies under 5 eV.", "Between 0.5 and 5 eV, a small sphere of it in water absorbs with its most prominent peak at 1.60 eV, where its cross-section for each volume is 51 μm² per μm³ and ε is −3.5 + 1.1i for the polarisation that absorbs most. The sphere's plasmon needs ε₁ near −3.5 and a small ε₂.", "From 0.3 eV, the lowest energy that is looked at, to 1.77 eV the crystal is hyperbolic: ε₁ is negative for one polarisation and positive for another, and in both larger in size than ε₂. The loss matters least at 1.04 eV, where ε is −17 + 2.2i along a, 5.6 + 0.01i along b and 6.3 + 0.03i along c. Its upper end is set by the negative ε₁, and just beyond it ε is −1.4 + 1.4i along a.", "r²SCAN+rVV10 puts the filled d bands of Au too high, so any transitions from them begin too low, in a true metal by some tenths of an eV. Its free electrons move almost only along one direction. Such a metal often opens a gap by a Peierls distortion, which needs a larger cell or less symmetry than the relaxation allows.", "The remaining notes are on the crystal's structure and ground state.", "The crystal's strongest bonds, judged by their lengths, formed layers before its relaxation, and now form a three-dimensional network.", "The crystal lies 28 meV per atom above another structure of this formula, one built by analogy with a form of KAuI₃, in space group P2_1/c.", "In our runs, under 1% of the halogen-rich crystals that began from a measured structure were metals without moments. So the real crystal may distort, split its valences or take moments, and have a gap, though HSE06 seldom opened one in such a metal's own structure."]}, "run_times": {"this_property": ["r²SCAN+rVV10 single point with independent-particle optics (10 atoms, 200 k-points, 100-point k-mesh for the optics, 139 bands, k·p interpolation between the k-points): 2.4 min on 4 vCPUs (Intel Xeon)."]}}